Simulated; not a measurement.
{"formula": "Mg2Hf2Ir3", "space_group": "R-3m", "property": "Mössbauer parameters", "of": {"nucleus": "193Ir"}, "method": {"name": "r²SCAN", "program": "dft", "known_error": "These runs use's own PAW data, which differ from the ground state's."}, "notes": ["Spin–orbit coupling is left out, which can move the gradients at and beside Hf and Ir. In our tests it moved some heavy elements' by next to nothing, and Bi's in Bi₂Se₃ by over half."], "values": {"sites": {"Ir1": {"isomer_shift_mm_per_s": 0.44, "quadrupole_splitting_mm_per_s": -0.89, "Vzz_1e21_V_per_m2": -5.74, "asymmetry": 0, "Vzz_axis": "along c (towards a neighbouring Mg)"}, "Ir2": {"isomer_shift_mm_per_s": 1.51, "quadrupole_splitting_mm_per_s": 1.65, "Vzz_1e21_V_per_m2": 10.7, "asymmetry": 0, "Vzz_axis": "along c (along its bonds to Hf and Mg)"}}, "mean_isomer_shift_mm_per_s": 1.15}, "structure": {"cell": {"a": 4.545, "c": 21.415}, "sites": [["Mg", "6c", 0, 0, 0.1312], ["Hf", "6c", 0, 0, 0.3826], ["Ir", "3a", 0, 0, 0], ["Ir", "6c", 0, 0, 0.2575]], "relaxed_in": "r²SCAN", "starting_structure": "a calculated one from the Alexandria database"}, "ground_state": {"method": "r²SCAN", "program": "dft", "energy_above_hull_meV_per_atom": 63, "magnetic_order": "none"}, "notes_on_the_results": {"notes": ["The parameters are for atoms at rest. Velocities are for the γ ray of 73 keV. The splitting has the sign of eQVzz, for the ground level's tabulated quadrupole moment Q of +751 mb (Stone, IAEA, INDC(NDS)-0833, 2021). A site's number counts its element's sites in the structure's order.", "By Löwdin's projections in the DFT code, Ir1's d orbitals hold 8.15 electrons, and dxy + dx²−y² − (dxz + dyz)/2 − dz² is −0.13, with z along the axis of Vzz; Ir2's d orbitals hold 8.30 electrons, and dxy + dx²−y² − (dxz + dyz)/2 − dz² is −0.02, with z along the axis of Vzz. These counts move charge from anions to cations, so they compare only between sites with like neighbours, and to about 0.03 electron. A positive imbalance makes Vzz more positive, but uneven p orbitals, which aren't counted, often outweigh it.", "The isomer shift is against Ir metal, from the density at the nucleus by a straight line that is fitted to the measured shifts of 7 sites. So few sites make the known error itself unsure, and five of them are complex ions, which we calculated in salts of our own choice."]}, "run_times": {"this_property": ["r²SCAN single point with electric field gradients (7 atoms, 4,000 k-points): 80 s on 4 vCPUs (Intel Xeon).", "r²SCAN single point with electric field gradients on a coarser k-mesh as a check (7 atoms, 1,372 k-points): 58 s on 4 vCPUs (Intel Xeon).", "r²SCAN single point (7 atoms, 864 k-points): 18 s on 4 vCPUs (AMD EPYC).", "Together these used 10 vCPU-minutes."]}}